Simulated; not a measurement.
{"formula": "ZrSiS", "space_group": "P4/nmm", "property": "the optical frequencies, with the atoms that move in each", "method": {"name": "lattice dynamics at Γ, starting from the crystal as relaxed in r²SCAN0", "program": "our DFT code", "run_in": "r²SCAN0", "as_run": ["Our DFT code calculated the vibrations at Γ by perturbation theory in r²SCAN0, for the relaxed crystal. The force constants come from a coarser k-mesh than usual, on which soft polar vibrations come out too soft."], "in_general": "The harmonic frequencies at the zone centre of the primitive cell are calculated in the ground state's own method and magnetic order, for a metal or an insulator. They leave out the longitudinal shift, anharmonicity and the rest of the zone, so they can't show that a crystal is stable. Against 15 or more crystals' measurements, r²SCAN's and HSE06's highest frequency was typically 2 or 3% off, more if soft. Our DFT code gives the force constants, or VASP the forces on displaced atoms, from which our own scripts take them. The scripts impose the crystal's symmetry and the acoustic sum rule, and find the modes."}, "structure": {"origin_choice": 2, "cell": {"a": 3.546, "c": 8.046}, "sites": [["Zr", "2c", 0.25, 0.25, 0.2694], ["Si", "2a", 0.75, 0.25, 0], ["S", "2c", 0.25, 0.25, 0.6224]], "relaxed_in": "r²SCAN0", "starting_structure": "a measured one from the Crystallography Open Database"}, "values": {"lowest_optical_vibration_at_Γ_in_cm⁻¹": 134, "highest_vibration_at_Γ_without_the_longitudinal_shift_in_cm⁻¹": 352}, "notes_on_the_results": {"notes": ["Our DFT code calculated the vibrations at Γ by perturbation theory in r²SCAN0, for the relaxed crystal. The force constants come from a coarser k-mesh than usual, on which soft polar vibrations come out too soft.", "Optical vibrations at Γ in cm⁻¹, each with the element that has the largest share of its kinetic energy: 134 (×2, 85% Zr), 206 (×2, 76% Si), 213 (81% Zr), 280 (79% S), 290 (×2, 61% S), 310 (81% S), 317 (×2, 56% Si), 337 (100% Si), 342 (×2, 45% S), 352 (77% Si).", "Each element's frequency in cm⁻¹, if one of its atoms moved in every primitive cell, all in step, with the other atoms held, as a root mean square over sites and directions: Zr 193, Si 288 and S 277. That leaves out the forces between an atom and its own copies, the nearest 3.5 Å away, so an atom that moved alone could be far faster. The root mean square of all the frequencies at Γ, with the three acoustic ones as zero, is 256 cm⁻¹."]}, "run_times": {"this_calculation": ["Our DFT code, r²SCAN0 DFPT Γ-point phonons with their ground state (6 atoms, 216 k-points): 3.4 min on 32 vCPUs (Intel Xeon)."]}}